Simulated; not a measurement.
{"formula": "Zr6IrCu5", "space_group": "Cmmm", "property": "plasma frequency and Fermi velocity", "method": {"name": "r²SCAN", "program": "The DFT code and BoltzTraP2 26.3.1", "known_error": "In our tests on 28 metals, its plasma frequencies missed the measured ones by 13% in the median and were mostly too high, most of all in the magnets Fe and FeSn, at 1.7 and 2.6 times the measured."}, "notes": ["BoltzTraP2 interpolated the bands from 3141 irreducible k-points. The sums over the Fermi surface are at 300 K, without spin–orbit coupling. The plasma frequency is Drude's, unscreened. All electrons are taken to have one mean free path λ, which isn't calculated. Correlations that make electrons heavier are left out.", "These are the figures of the magnetic order that is given, and can change much with that order."], "caution": "The crystal's structure or ground state is in some doubt; see the notes after the results.", "structure": {"cell": {"a": 4.594, "b": 13.779, "c": 6.591}, "sites": [["Zr", "4k", 0, 0, 0.249], ["Zr", "8n", 0, 0.334, 0.2511], ["Ir", "2b", 0.5, 0, 0], ["Cu", "2c", 0.5, 0, 0.5], ["Cu", "4i", 0, 0.1727, 0], ["Cu", "4j", 0, 0.1637, 0.5]], "relaxed_in": "r²SCAN", "starting_structure": "a calculated one from the Alexandria database"}, "values": {"plasma_frequency_eV": 3.37, "rms_fermi_velocity_1e5_m_per_s": 3.0, "resistivity_times_mean_free_path_1e-16_ohm_m2": 14.2, "lowest_plasma_frequency_eV": 3.36, "highest_plasma_frequency_eV": 3.4, "resistivity_times_mean_free_path_along_best_axis_1e-16_ohm_m2": 14.2, "resistivity_times_mean_free_path_along_worst_axis_1e-16_ohm_m2": 14.3, "spin_polarisation_of_current_percent": -23}, "ground_state": {"method": "r²SCAN", "program": "dft", "energy_above_hull_meV_per_atom": 54, "magnetic_order": "ferrimagnetic", "kind_of_order_is_decided_in_this_method": false}, "notes_on_the_results": {"notes": ["The plasma frequency is 3.40 eV along a, 3.37 along c and 3.36 along b, with a root mean square of 3.37.", "The resistivity times λ is 14.2 × 10⁻¹⁶ Ω m² along a, 14.2 along c and 14.3 along b, with a harmonic mean of 14.2.", "The mean plasma frequency is 2.09 eV for the majority spin and 2.65 eV for the minority spin, which add in squares. In these sums the two spins have 0.38 and 0.46 states per eV and atom, with root-mean-square velocities of 2.77 and 3.18 × 10⁵ m/s. With one relaxation time, the current's spin polarisation is 23%, in favour of the minority spin.", "The remaining notes are on the crystal's structure and ground state.", "The magnetic order is undecided, since the lowest states are too close to rank with confidence. DFT often gives a metal weak moments that the real one lacks, so this one's may not be real."]}, "run_times": {"this_property": ["r²SCAN single point with band energies, 18 runs (12 atoms, 432 k-points, spin-polarised): from 28 s to 63 s (both of those: bands at 392 k-points) on 16 vCPUs, summing to 13 min.", "BoltzTraP2, band interpolation and Boltzmann transport, 5 runs (12 atoms, 17 bands): from 4 s (72 irreducible k-points) to 83 s (3,141 irreducible k-points) on 4 vCPUs (AMD EPYC), summing to 1.8 min.", "Together these used 3.5 vCPU-hours."]}}